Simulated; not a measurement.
{"formula": "BeZnGe2As4", "space_group": "I-42m", "property": "doping limits", "method": {"name": "r²SCAN supercells of the charged native defects, at one k-point, corrected for their size, and set against HSE06's band edges", "program": "VASP 6.6.1, with our DFT code for the band edges and the permittivity, and pydefect 0.10.1 for the correction", "known_error": "Where two crystals' limits differed by 0.75 eV or more, the one with the lower value had reached the higher measured carrier density in 26 of 26 p-type pairs, mostly against three oxides, and 36 of 47 n-type ones, and in wide gaps the limits can be too hopeful by 0.7 eV or more."}, "notes": ["A limit is the Fermi level at which the first of these native defects costs nothing, and says nothing of whether a dopant dissolves or is shallow."], "caution": "The crystal's structure or ground state is in some doubt; see the notes after the results.", "structure": {"cell": {"a": 5.536, "c": 10.987}, "sites": [["Be", "2a", 0, 0, 0], ["Zn", "2b", 0, 0, 0.5], ["Ge", "4d", 0, 0.5, 0.25], ["As", "8i", 0.2367, 0.2367, 0.1157]], "relaxed_in": "r²SCAN", "starting_structure": "a calculated one from the Alexandria database"}, "values": {"host_band_gap_eV": 0.46, "p_type_limit_above_valence_band_eV": -0.31, "n_type_limit_below_conduction_band_eV": -0.56, "growth_for_these_limits": "the best for each doping"}, "ground_state": {"method": "r²SCAN", "program": "our DFT code", "energy_above_hull_meV_per_atom": 15, "magnetic_order": "none"}, "notes_on_the_results": {"notes": ["The limits are from vacancies of Be, Zn, Ge and As; interstitial Be, Zn, Ge and As; the antisites As on Be, As on Zn, As on Ge, Be on As, Zn on As, Ge on Be, Ge on Zn, Be on Ge, Zn on Ge and Ge on As. Net charges are in brackets, with any spin. With its electrons paired, each is taken at its usual charges, or, if it has none, at growing charges of both signs, up to one that is too great for it, and beyond 4 only as far as its ions' full charges lead. Unpaired electrons are tried where one of those states has a level for them. A listed state needn't be the defect's stable one anywhere in the gap, and at a high charge may include carriers that the host traps beside it. The supercell has 48 atoms, and its images lie 10.3 Å apart. There, at one mean-value k-point, away from Γ, VASP relaxed 93 defect structures with PBEsol, and then, with r²SCAN, each defect's best at each charge that it held. A relaxation stops, often at its first step in the second functional, once it is predicted to gain under 4 meV more in the first or 8 meV in the second, and that gain is counted. One that runs out of steps may have up to 50 meV left. The size correction (after Kumagai and Oba) uses a static permittivity of 12.9 to 13.2 by axis, from our DFT code's perturbation theory with r²SCAN. That functional gives this crystal a direct gap of only 0.35 eV, so the permittivity is a rough one, from a coarse k-mesh that avoids the points of high symmetry.", "Aligned by the mean electrostatic potential, HSE06's valence-band top lies 0.20 eV below r²SCAN's, and its conduction-band bottom 0.17 eV above r²SCAN's, whose gap is 0.09 eV with the supercell's settings. The chemical potentials are bounded by the crystal's competing phases, calculated in our DFT code with r²SCAN at 0 K. Any lower form of its own formula is ignored. These energies put the crystal 15 meV per atom above its competing phases of other formulas, which is within the functional's error, so it is taken as level with them, which narrows the chemical potentials' range or fixes them.", "p-type limit: −0.31 eV, counted from the valence-band top into the gap, and so inside the band. Only with the Fermi level there would Ge on Zn (2+) cost nothing. This is with chemical potentials, counted from the elements at 0 K, of −0.28 eV for Be, −0.22 eV for Zn, −0.24 eV for Ge and −0.23 eV for As, in equilibrium with solid BeGeAs₂ from the Materials Project, solid ZnGeAs₂ from the Materials Project, solid Zn₃As₂ from the Materials Project and solid ZnAs₂ from the Materials Project.", "In that growth, with the Fermi level at the valence-band top, the formation energies, in the order in which the donors would pin it, are 0.63 eV for Ge on Zn (2+), 0.71 eV for Ge on Be (2+), 0.54 eV for As on Ge (+), 2.00 eV for As on Zn (3+), 2.05 eV for As on Be (3+), 1.42 eV for interstitial Be (2+), 1.44 eV for interstitial Zn (2+), 2.62 eV for Zn on As (3+), 1.86 eV for As on Zn (2+, spin 1/2), 2.07 eV for As on Be (2+, spin 1/2), 2.11 eV for Zn on As (2+, spin 1/2), 4.31 eV for interstitial As (3+), 1.57 eV for Ge on Zn (+, spin 1/2), 1.64 eV for Ge on Be (+, spin 1/2), 3.29 eV for interstitial Ge (2+), 1.80 eV for Zn on As (+), 3.62 eV for interstitial As (2+, spin 1/2), 2.15 eV for the As vacancy (+), 2.15 eV for As on Zn (+), 2.19 eV for interstitial Be (+, spin 1/2), 2.20 eV for interstitial Zn (+, spin 1/2), 2.53 eV for As on Be (+), 3.15 eV for Be on As (+), 3.51 eV for interstitial As (+) and 4.08 eV for interstitial Ge (+, spin 1/2). Where a defect costs more at a greater charge, by these energies it never takes that charge with the Fermi level in the gap. Ge on Zn (2+) has 4 As at 2.45 Å, where Zn had 4 As at 2.42 Å.", "n-type limit: −0.56 eV, counted from the conduction-band bottom into the gap, and so inside the band. Only with the Fermi level there would Zn on Ge (2−) cost nothing. This is with chemical potentials, counted from the elements at 0 K, of −0.78 eV for Be, −0.72 eV for Zn, −0.05 eV for Ge and −0.07 eV for As, in equilibrium with solid BeGeAs₂ from the Materials Project, solid ZnGeAs₂ from the Materials Project, solid GeAs₂ from the Materials Project and solid GeAs from the Materials Project.", "In that growth, with the Fermi level at the conduction-band bottom, the formation energies, in the order in which the acceptors would pin it, are 1.12 eV for Zn on Ge (2−), 1.20 eV for Be on Ge (2−), 1.59 eV for the Be vacancy (2−), 1.69 eV for the Zn vacancy (2−), 1.08 eV for Ge on As (−), 1.21 eV for Zn on Ge (−, spin 1/2), 3.77 eV for the Ge vacancy (3−, spin 1/2), 5.11 eV for the Ge vacancy (4−), 4.35 eV for the As vacancy (3−), 1.49 eV for the Be vacancy (−, spin 1/2), 3.41 eV for the Ge vacancy (2−, spin 1), 5.33 eV for Zn on As (3−), 3.56 eV for the As vacancy (2−, spin 1/2), 5.63 eV for Be on As (3−), 5.98 eV for interstitial As (3−), 4.33 eV for Be on As (2−, spin 1/2), 4.85 eV for interstitial As (2−, spin 1/2), 2.54 eV for the As vacancy (−), 2.88 eV for Zn on As (−), 3.30 eV for Be on As (−), 3.36 eV for the Ge vacancy (−, spin 1/2) and 3.78 eV for interstitial As (−). Where a defect costs more at a greater charge, by these energies it never takes that charge with the Fermi level in the gap. Zn on Ge (2−) has 4 As at 2.45 Å, where Ge had 4 As at 2.45 Å.", "The As vacancy (3+), the As vacancy (2+), interstitial Ge (4+), interstitial Ge (3+), Be on As (3+), Be on As (2+), Zn on As (5+) and Zn on As (4+) are left out, since each doesn't hold that charge here, and takes electrons from the valence band or from distant atoms. Zn on As (2−) is left out, since it doesn't hold that charge here, and gives electrons to the conduction band or to distant atoms. Whether a defect holds a charge was tested only in PBEsol or r²SCAN, so a state that is left out might be held with the Fermi level between r²SCAN's band edge and HSE06's. Both limits lie beyond r²SCAN's own band edges, so such a state could pin the Fermi level sooner. A hole or an electron in a wide orbital that is made of a band's own states is taken to move with that band's edge from r²SCAN to HSE06. The formation energies above include that change, which is 0.40 eV for the As vacancy (+), 0.40 eV for interstitial As (3+), 0.17 eV for interstitial Be (+, spin 1/2), 0.17 eV for interstitial Zn (+, spin 1/2), 0.17 eV for interstitial Ge (+, spin 1/2), 0.40 eV for Be on As (+), 0.40 eV for Zn on As (3+), 0.20 eV for Zn on As (2+, spin 1/2), 0.17 eV for Ge on Be (+, spin 1/2), 0.17 eV for Ge on Zn (+, spin 1/2), 0.20 eV for the Be vacancy (−, spin 1/2), 0.34 eV for the Ge vacancy (4−), 0.20 eV for the Ge vacancy (2−, spin 1), 0.40 eV for the Ge vacancy (−, spin 1/2), 0.34 eV for Be on As (3−), 0.17 eV for Be on As (2−, spin 1/2), 0.34 eV for Zn on As (3−) and 0.20 eV for Zn on Ge (−, spin 1/2).", "The remaining notes are on the crystal's structure and ground state.", "In r²SCAN, a gap as narrow as this crystal's is often half the real one, or less."]}, "run_times": {"this_property": ["Our DFT code, r²SCAN single point, 2 runs (8 atoms): 6 s (75 k-points) and 9 s (245 k-points) on 4 vCPUs (AMD EPYC).", "Our DFT code, r²SCAN single point with band energies, 4 runs (8 atoms, 147 k-points): from 8 s (bands at 7 k-points) to 17 s (bands at 90 k-points) on 4 vCPUs (AMD EPYC), summing to 41 s.", "Our DFT code, HSE06 single point with band energies, 2 runs (8 atoms, 5×5×5 k-mesh, bands at 3 k-points): 78 to 80 s each on 16 vCPUs (AMD EPYC).", "Our DFT code, r²SCAN DFPT permittivity and Born charges with their ground state (8 atoms, 75 k-points): 11 min on 4 vCPUs (AMD EPYC).", "Our DFT code, r²SCAN DFPT Γ-point phonons with their ground state (8 atoms, 75 k-points): 7.8 min on 16 vCPUs (AMD EPYC).", "pydefect, finite-size charge corrections, 144 runs: 2 to 4 s each on 4 vCPUs, summing to 5.6 min.", "Its runs, timed or not, include those on the perfect crystal, and any on an element, but not those behind its hull of competing phases."]}}